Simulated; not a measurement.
{"material": "amorphous SiO₂/largely crystalline HfO₂ with an oxide layer of Sm, at 3.6×10¹⁴ cations/cm²", "family": "thinner and thicker dipole layers between amorphous silica and largely crystalline hafnia", "design": {"dopant": "Sm", "codopant": null, "share": 50, "cations": 4}, "added_cations_1e14_per_cm2": {"Sm": 3.63}, "method": "Learned potentials made this structure. NEP89 quenched the two films, and PET-MAD relaxed them, and then, with every mass set to 25 u, melted the middle of the stack at 5000 K, held it at 3200 K for 4.5 ps, cooled it to 1400 K in 9 ps and then to 100 K, and relaxed it. r²SCAN in our DFT code at 500 eV (PAW, Γ point, dipole correction) then relaxed it for up to 12 steps, towards 0.12 eV/Å. Atoms tagged 0 stayed where the potentials put them, and those tagged 2 moved as one body. The undoped stacks' and crystalline oxides' values were calculated beforehand in our DFT code, with the same PAW files. A threshold shift is the vacuum step of a blank, which is the same stack with a layer of HfO₂, less this stack's. The learned potential is poor for open 4f shells, so it melted Y in place of Sm, and only the DFT relaxation tells the two apart. There Sm is trivalent, with its 4f electrons held in the core, so their levels are left out of the gap. The blank's layer has as many cations as this one. What HSE06 adds to the blank is taken from a blank with eight. No cell was tested for whether bonds still join the silica to the hafnia.", "check_against_measurements": "At this dose the method failed its check. With La, Al and Y, mean shifts from the blank were 0.165 V off, where predicting no shift gives 0.166, though the three came out in the measured order. From the stack with no layer, which wasn't the check's zero, they were 0.05 V off. The measured values were interpolated or scaled from other doses, and the other elements and quantities are unchecked at this one. No measured shift was compared for Sm.", "limits": "There is no silicon channel, gate metal or fixed charge, and the layer was put at the interface by hand. The potentials have no explicit long-range electrostatics. PET-MAD's energies favour large dipoles more than r²SCAN's do, so it probably exaggerates differences between layers. The slab's free faces can set its gap. The melt's height is fixed by an assumed volume for each oxide, which the added thickness mostly repeats.", "note": "This is one small glass. Its step scatters from glass to glass by 0.6 to 1.2 V, depending on the layer, so only the mean of many is a prediction. A state's shares are as our DFT code divides it among the atoms, and another division would give other shares.", "caution": "Some of these results are doubtful; see the notes after them.", "zero_of_the_shifts": "The blank only adds HfO₂ to HfO₂, which should shift nothing, yet its vacuum step lies 0.21 ± 0.05 V from that of the stack with no layer, for an unknown cause. So the zero of these shifts is unsure by about that much, and those from the blank were mostly more negative than the measured ones.", "threshold_shift_of_all_cells_V": {"mean": -0.344, "standard_error": 0.074, "cells": 128, "mean_from_the_stack_with_no_layer": -0.13}, "r2SCAN": {"vacuum_step_hafnia_less_silica_eV": -0.78, "slab_gap_eV": 4.117, "highest_filled_state_shares": {"Si": 0.0, "O": 0.96, "Hf": 0.04, "Sm": 0.0}, "lowest_empty_state_shares": {"Si": 0.0, "O": 0.45, "Hf": 0.53, "Sm": 0.02}, "threshold_shift_V": 0.178, "largest_force_left_eV_per_angstrom": 0.081, "dopants": {"Sm": {"effective_coordination_number": 4.89, "oxygen_bond_angstrom": 2.315, "share_of_its_oxygens_on_Si": 0.47, "share_of_its_oxygens_on_Hf": 0.65}}, "Si_O_Si_bridges": 44, "oxygens_on_one_Si": 8, "O_O_bonds": 0}, "structure_from_the_learned_potentials": {"cell_angstrom": [10.5, 10.5, 28.0], "elements": "Si Si O O O O O Si O O Si O O O Si O O O Si O O Si Si O O O O Si O O O O Si O Si O Si O Si O O O O O Si O Si Si Si O O Si Si O O O O O O Si O O O O O Si O Si Si O Si O O O O Hf O Hf Hf Hf O O O O O O Hf Hf Hf O O O Hf Hf Hf O O O O O Hf O O O O Hf Hf O O Hf O Hf O O O Hf Hf O O O Hf Hf O O Hf O Hf Hf O Hf O Hf O O O O O O O O O O O O O O Sm O O Sm Sm O O Sm", "tags": "0001110101000000110010010001101100011110110111111000000001011011000101102221221221121121121221121121222211112222121212121211112221221111111122221111111111", "positions_angstrom": [[7.484, 8.54, 6.182], [7.099, 0.85, 6.171], [1.597, 6.34, 5.84], [5.674, 0.088, 12.025], [6.394, 6.914, 12.093], [8.02, 7.647, 10.211], [4.735, 9.194, 8.849], [2.123, 10.455, 10.913], [6.748, 2.186, 5.305], [0.666, 0.699, 10.734], [2.865, 2.581, 6.308], [6.34, 3.605, 7.415], [8.898, 7.745, 6.229], [1.711, 3.65, 5.871], [1.023, 4.974, 6.482], [5.766, 0.5, 7.071], [5.536, 4.554, 12.555], [8.32, 5.218, 11.721], [5.43, 6.338, 5.946], [4.28, 2.982, 5.667], [7.15, 2.224, 11.342], [6.027, 9.98, 8.321], [9.657, 0.68, 8.001], [9.861, 2.994, 11.376], [5.428, 6.012, 7.561], [2.886, 7.628, 7.797], [1.308, 4.886, 8.084], [5.911, 5.981, 13.392], [1.718, 6.353, 10.212], [9.919, 5.189, 6.29], [6.566, 0.434, 9.468], [0.425, 5.304, 12.224], [6.574, 5.019, 8.198], [10.076, 2.051, 8.796], [5.82, 3.424, 5.874], [1.625, 3.062, 10.086], [6.784, 0.731, 11.018], [4.023, 2.524, 12.805], [1.861, 5.98, 11.782], [6.456, 7.503, 5.516], [3.195, 1.032, 10.247], [9.948, 5.033, 9.793], [7.07, 8.876, 7.731], [2.17, 7.266, 12.691], [7.328, 6.322, 10.879], [6.566, 5.314, 9.818], [9.783, 4.624, 11.319], [4.188, 3.813, 11.916], [8.931, 9.049, 10.421], [3.097, 2.569, 7.907], [2.08, 8.963, 5.711], [1.762, 10.338, 6.541], [2.645, 7.499, 6.192], [8.332, 1.097, 7.191], [2.472, 10.2, 7.985], [7.482, 9.965, 5.371], [10.321, 6.966, 8.241], [2.435, 9.03, 10.169], [4.007, 6.961, 5.503], [0.638, 5.887, 9.121], [3.02, 4.924, 12.127], [2.395, 1.121, 5.787], [9.306, 9.945, 9.081], [4.192, 3.459, 10.291], [0.201, 0.15, 6.871], [9.241, 6.435, 7.119], [7.943, 5.784, 7.811], [0.271, 2.192, 10.258], [3.154, 8.936, 8.719], [10.151, 8.569, 11.311], [3.077, 2.521, 9.551], [5.884, 4.93, 5.218], [5.624, 4.163, 20.765], [5.626, 7.663, 20.758], [8.151, 0.669, 20.959], [3.387, 5.757, 17.845], [8.148, 7.668, 20.956], [4.367, 0.663, 22.342], [1.891, 10.254, 16.388], [9.617, 4.165, 22.354], [2.897, 7.66, 20.949], [2.198, 10.163, 12.5], [9.147, 7.42, 16.832], [0.377, 0.676, 20.761], [7.3, 5.994, 19.024], [1.745, 5.598, 19.018], [4.369, 4.161, 22.348], [5.058, 8.757, 16.356], [8.03, 7.832, 18.43], [5.657, 2.415, 22.722], [7.446, 3.841, 16.849], [0.373, 4.163, 20.771], [9.617, 7.666, 22.343], [2.638, 6.824, 14.716], [6.462, 4.197, 18.486], [3.218, 2.409, 22.777], [10.235, 4.322, 16.876], [7.839, 0.806, 16.832], [0.409, 9.418, 22.705], [9.391, 9.513, 18.335], [1.786, 9.414, 21.238], [0.375, 7.662, 20.761], [2.901, 0.666, 20.952], [3.218, 9.411, 22.763], [4.566, 7.273, 17.573], [6.435, 0.513, 18.26], [0.016, 0.711, 18.715], [2.985, 8.554, 15.673], [8.468, 5.921, 22.776], [9.621, 0.667, 22.346], [5.628, 0.673, 20.763], [1.781, 2.413, 21.251], [0.584, 6.772, 14.611], [5.657, 9.414, 22.71], [10.443, 0.937, 16.641], [7.033, 5.916, 21.248], [9.103, 9.569, 16.229], [8.149, 4.166, 20.968], [6.708, 2.32, 19.108], [3.219, 5.916, 22.774], [0.452, 3.972, 18.699], [7.036, 9.418, 21.246], [4.796, 10.411, 17.365], [8.645, 8.973, 14.262], [7.069, 9.94, 13.485], [2.644, 5.464, 16.1], [4.366, 7.66, 22.338], [1.781, 5.91, 21.25], [8.47, 9.416, 22.774], [8.987, 2.622, 16.457], [0.408, 5.918, 22.722], [7.033, 2.417, 21.253], [7.382, 1.208, 14.068], [4.622, 4.29, 17.978], [4.659, 6.603, 14.193], [9.104, 3.478, 14.644], [5.417, 9.534, 14.498], [2.882, 0.972, 15.344], [6.949, 9.383, 19.209], [7.042, 8.723, 16.806], [8.469, 2.416, 22.782], [5.657, 5.914, 22.714], [0.409, 2.413, 22.725], [2.898, 4.162, 20.965], [1.531, 2.412, 19.063], [0.427, 9.402, 15.353], [0.372, 8.631, 13.297], [1.675, 10.175, 18.385], [7.197, 5.527, 14.255], [3.908, 0.566, 13.54], [7.446, 3.236, 13.24], [8.019, 10.091, 11.412], [9.469, 2.522, 18.582], [9.321, 5.701, 15.361]]}, "structure_after_r2SCAN": {"cell_angstrom": [10.5, 10.5, 28.0], "elements": "Si Si O O O O O Si O O Si O O O Si O O O Si O O Si Si O O O O Si O O O O Si O Si O Si O Si O O O O O Si O Si Si Si O O Si Si O O O O O O Si O O O O O Si O Si Si O Si O O O O Hf O Hf Hf Hf O O O O O O Hf Hf Hf O O O Hf Hf Hf O O O O O Hf O O O O Hf Hf O O Hf O Hf O O O Hf Hf O O O Hf Hf O O Hf O Hf Hf O Hf O Hf O O O O O O O O O O O O O O Sm O O Sm Sm O O Sm", "tags": "0001110101000000110010010001101100011110110111111000000001011011000101102221221221121121121221121121222211112222121212121211112221221111111122221111111111", "positions_angstrom": [[7.484, 8.54, 6.182], [7.099, 0.85, 6.171], [1.597, 6.34, 5.84], [5.695, -0.228, 11.922], [6.509, 6.937, 12.177], [8.025, 7.616, 10.176], [4.735, 9.194, 8.849], [2.179, 10.443, 10.928], [6.748, 2.186, 5.305], [0.712, 0.672, 10.74], [2.865, 2.581, 6.308], [6.34, 3.605, 7.415], [8.898, 7.745, 6.229], [1.711, 3.65, 5.871], [1.023, 4.974, 6.482], [5.766, 0.5, 7.071], [5.574, 4.606, 12.414], [8.329, 5.213, 11.705], [5.43, 6.338, 5.946], [4.28, 2.982, 5.667], [7.156, 2.033, 11.47], [6.027, 9.98, 8.321], [9.657, 0.68, 8.001], [9.86, 2.945, 11.342], [5.428, 6.012, 7.561], [2.886, 7.628, 7.797], [1.308, 4.886, 8.084], [5.995, 5.896, 13.39], [1.733, 6.267, 10.231], [9.919, 5.189, 6.29], [6.618, 0.406, 9.464], [0.41, 5.221, 12.214], [6.574, 5.019, 8.198], [10.076, 2.051, 8.796], [5.82, 3.424, 5.874], [1.645, 3.033, 10.08], [6.811, 0.559, 11.039], [4.337, 2.492, 12.859], [1.876, 5.84, 11.788], [6.456, 7.503, 5.516], [3.236, 1.017, 10.246], [9.938, 5.007, 9.778], [7.07, 8.876, 7.731], [2.282, 7.102, 12.694], [7.353, 6.307, 10.886], [6.559, 5.325, 9.818], [9.751, 4.566, 11.297], [4.259, 3.757, 11.901], [8.979, 8.988, 10.383], [3.097, 2.569, 7.907], [2.08, 8.963, 5.711], [1.762, 10.338, 6.541], [2.645, 7.499, 6.192], [8.332, 1.097, 7.191], [2.472, 10.2, 7.985], [7.482, 9.965, 5.371], [10.321, 6.966, 8.241], [2.451, 9.017, 10.172], [4.007, 6.961, 5.503], [0.629, 5.872, 9.129], [2.967, 4.711, 12.166], [2.395, 1.121, 5.787], [9.328, 9.927, 9.064], [4.223, 3.417, 10.284], [0.201, 0.15, 6.871], [9.241, 6.435, 7.119], [7.943, 5.784, 7.811], [0.293, 2.158, 10.253], [3.154, 8.936, 8.719], [10.213, 8.47, 11.229], [3.093, 2.498, 9.544], [5.884, 4.93, 5.218], [5.805, 3.749, 20.775], [5.807, 7.25, 20.768], [8.332, 0.256, 20.969], [3.495, 5.334, 17.783], [8.33, 7.254, 20.966], [4.548, 0.249, 22.352], [2.017, 9.879, 16.499], [9.798, 3.752, 22.364], [3.078, 7.246, 20.959], [2.289, 10.143, 12.51], [9.243, 7.057, 16.847], [0.558, 0.262, 20.771], [7.44, 5.576, 19.04], [1.905, 5.178, 19.011], [4.55, 3.748, 22.358], [5.178, 8.306, 16.335], [8.132, 7.433, 18.456], [5.838, 2.002, 22.732], [7.532, 3.462, 16.894], [0.554, 3.75, 20.781], [9.798, 7.253, 22.353], [2.692, 6.528, 14.73], [6.537, 3.794, 18.535], [3.399, 1.995, 22.787], [10.372, 3.883, 16.877], [7.934, 0.422, 16.863], [0.59, 9.004, 22.715], [9.471, 9.121, 18.397], [1.967, 9.0, 21.248], [0.556, 7.248, 20.77], [3.082, 0.253, 20.962], [3.4, 8.998, 22.773], [4.713, 6.823, 17.563], [6.503, 0.102, 18.276], [0.095, 0.298, 18.779], [3.066, 8.202, 15.756], [8.649, 5.508, 22.786], [9.802, 0.254, 22.356], [5.809, 0.26, 20.773], [1.963, 2.0, 21.261], [0.683, 6.517, 14.589], [5.838, 9.001, 22.72], [10.541, 0.561, 16.72], [7.214, 5.502, 21.258], [9.196, 9.213, 16.276], [8.33, 3.753, 20.978], [6.828, 1.91, 19.108], [3.4, 5.502, 22.784], [0.604, 3.547, 18.724], [7.217, 9.004, 21.256], [4.892, 9.978, 17.329], [8.727, 8.985, 14.266], [7.003, 9.63, 13.453], [2.736, 5.095, 16.038], [4.547, 7.247, 22.348], [1.962, 5.497, 21.26], [8.651, 9.003, 22.784], [9.084, 2.245, 16.542], [0.589, 5.504, 22.732], [7.214, 2.004, 21.263], [6.734, 0.886, 14.171], [4.712, 3.86, 17.961], [4.735, 6.392, 14.253], [9.05, 2.984, 14.678], [5.447, 9.022, 14.443], [2.892, 0.7, 15.467], [7.054, 8.984, 19.216], [7.145, 8.326, 16.821], [8.651, 2.002, 22.792], [5.838, 5.501, 22.724], [0.59, 1.999, 22.735], [3.079, 3.749, 20.975], [1.678, 1.996, 19.064], [0.537, 9.019, 15.481], [0.509, 8.555, 13.27], [1.761, 9.738, 18.479], [7.229, 5.345, 14.274], [4.101, 0.474, 13.689], [7.154, 2.959, 13.46], [8.091, 9.987, 11.413], [9.587, 2.137, 18.669], [9.45, 5.326, 15.344]]}, "notes_on_the_results": {"known_limit": "Where our DFT code holds a lanthanide's 4f shell in the core, it uses pslibrary's PAW files with an added f projector. That projector was set by agreement with VASP, so a repeat in VASP isn't wholly independent. "}, "run_times": ["melt and quench of 2 cells with the learned potential PET-MAD, 64 runs (154 atoms): 2,962 to 6,970 s each on 4 vCPUs (AMD EPYC).", "r²SCAN relaxation in our DFT code, 128 runs (154 atoms): 125 to 928 s each on 16 vCPUs (AMD EPYC, Intel Xeon).", "HSE06 single point in our DFT code, 4 runs (154 atoms): 391 to 704 s each on 16 vCPUs (AMD EPYC, Intel Xeon)."]}